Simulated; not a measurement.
{"formula": "MgCdSn2As4", "space_group": "I-4", "property": "Mössbauer parameters", "of": {"nucleus": "119Sn"}, "method": {"name": "r²SCAN+rVV10", "program": "dft", "known_error": "In our tests its isomer shifts missed 27 measured ones by 0.12 mm/s on average, and its splittings were typically a quarter off, and too large for tin(II)."}, "notes": ["The parameters are for atoms at rest. The splitting has the sign of eQVzz, for the excited nucleus's tabulated quadrupole moment Q of −132 mb (Stone, IAEA, INDC(NDS)-0833, 2021). A site's number counts its element's sites in the structure's order.", "The isomer shift is against CaSnO₃ or SnO₂, from the density at the nucleus by a straight line that is fitted to measured shifts. How well it ranks similar crystals hasn't been tested.", "Spin–orbit coupling is left out, which can move the gradients at and beside Sn. In our tests it moved some heavy elements' by next to nothing, and Bi's in Bi₂Se₃ by over half."], "caution": "The crystal's structure or ground state is in some doubt; see the notes after the results.", "structure": {"cell": {"a": 6.095, "c": 11.903}, "sites": [["Mg", "2a", 0, 0, 0], ["Cd", "2c", 0, 0.5, 0.25], ["Sn", "2b", 0, 0, 0.5], ["Sn", "2d", 0, 0.5, 0.75], ["As", "8g", 0.2469, 0.252, 0.8765]], "relaxed_in": "r²SCAN+rVV10", "starting_structure": "a calculated one from the Open Quantum Materials Database"}, "values": {"sites": {"Sn1": {"isomer_shift_mm_per_s": 1.76, "quadrupole_splitting_mm_per_s": -0.06, "Vzz_1e21_V_per_m2": 0.68, "asymmetry": 0, "Vzz_axis": "along c"}, "Sn2": {"isomer_shift_mm_per_s": 1.76, "quadrupole_splitting_mm_per_s": 0.01, "Vzz_1e21_V_per_m2": -0.161, "asymmetry": 0, "Vzz_axis": "along c"}}, "mean_isomer_shift_mm_per_s": 1.76}, "ground_state": {"method": "r²SCAN+rVV10", "program": "dft", "energy_above_hull_meV_per_atom": 0, "magnetic_order": "none"}, "notes_on_the_results": {"notes": ["By Löwdin's projections, Sn1's valence shell holds 1.29 s and 2.21 p electrons, of which the p orbital along the axis of Vzz holds 0.73 electrons, and the two across it 0.74 each on average; Sn2's valence shell holds 1.29 s and 2.21 p electrons, of which the p orbital along the axis of Vzz holds 0.74 electrons, and the two across it 0.74 each on average. These counts move charge from anions to cations, so they compare only between sites with like neighbours, and to about 0.03 electron. So small an imbalance says little about the gradient. In a few test crystals an s electron was worth about +3.6 mm/s of shift, and a p electron −0.4.", "The remaining notes are on the crystal's structure and ground state.", "At its size, the gap in r²SCAN+rVV10 is typically 20 to 40% too narrow, by our tests, and can be under half the real one."]}, "run_times": {"this_property": ["r²SCAN+rVV10 single point with electric field gradients (8 atoms, 200 k-points): 42 s on 4 vCPUs (Intel Xeon).", "r²SCAN+rVV10 single point (8 atoms, 200 k-points): 67 s on 4 vCPUs (Intel Xeon).", "Together these used 7.3 vCPU-minutes."]}}